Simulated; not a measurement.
{"formula": "SrPt3Ge2", "space_group": "P6_3/mmc", "property": "orbital make-up of the electronic states", "method": {"name": "r²SCAN, with Löwdin's projections of the states", "program": "our DFT code", "known_error": "In our tests on 61 crystals, our DFT code and VASP agreed within 0.05 eV on a centre and 1 point on a share nine times in ten, but another choice of orbitals often changes a share by 10 to 60% of itself, and typically moves a centre by 0.1 eV, or by 0.3 for an early metal's d and 0.7 for a metal's p."}, "notes": ["Our DFT code projects the states on free atoms' orbitals, made orthogonal by Löwdin's method, and our own script averages over energy, so counts and shares are approximate.", "A shell's centre is the mean energy of the middle 80% of its filled states, over all its element's atoms, and its marks are the means around their 10% and 90% points. Its count includes its share of the bonds, so a formally empty shell has one too.", "Energies are from the Fermi level, and states are counted down to −12 eV, or −17 for Ge 4s and Ge 4p. A shell may have gaps between its marks, so its centre is a mean and needn't be a level. Weight in a distant band can pull a mark far out, and the centre too.", "Densities of states are of both spins, and are converged to about 5%, except beside narrow peaks and in dips. Those at the Fermi level are averaged over about 0.1 eV, so beside a steep edge they take in its tail.", "The rest of the states lies in shells that aren't named, such as most elements' outer s, or in no orbital, as between the atoms. Most metals' empty p shells aren't projected on, so their neighbours' counts and shares take in part of that weight.", "The empty d shell of Sr is projected on for the shares, and not for the counts.", "The d shell of Sr is wide enough to take in part of the neighbours' states, so its weight at the Fermi level can be too high.", "These states are calculated without spin–orbit coupling, which would split Pt 5d."], "structure": {"cell": {"a": 4.308, "c": 14.443}, "sites": [["Sr", "2b", 0, 0, 0.25], ["Pt", "2a", 0, 0, 0], ["Pt", "4f", "1/3", "2/3", 0.0891], ["Ge", "4f", "1/3", "2/3", 0.5963]], "relaxed_in": "r²SCAN", "starting_structure": "a calculated one from the Alexandria database"}, "values": {"filled_shells": {"Pt 5d": {"electrons_per_atom": 9.0, "centre_eV": -3.66, "lower_mark_eV": -5.9, "upper_mark_eV": -1.7}, "Ge 4s": {"electrons_per_atom": 1.5, "centre_eV": -9.28, "lower_mark_eV": -11.1, "upper_mark_eV": -3.1}, "Ge 4p": {"electrons_per_atom": 3.0, "centre_eV": -3.92, "lower_mark_eV": -6.7, "upper_mark_eV": -0.7}}, "states_at_the_fermi_level_per_eV_per_atom": 0.37, "mean_states_per_eV_per_atom_in_ranges_from_the_fermi_level": {"−1.5 to 0 eV": 0.39, "−0.3 to 0 eV": 0.42, "0 to 0.3 eV": 0.34, "0 to 1.5 eV": 0.37}, "shares_at_the_fermi_level_percent": {"Pt 5d": 41, "Ge 4p": 31, "Sr 4d": 14, "Ge 4s": 4, "the rest": 10}, "states_at_the_fermi_level_per_eV_per_atom_of_its_element": {"Sr 4d": 0.31, "Pt 5d": 0.3, "Ge 4s": 0.046, "Ge 4p": 0.34}}, "ground_state": {"method": "r²SCAN", "program": "our DFT code", "energy_above_hull_meV_per_atom": 50, "magnetic_order": "none"}, "notes_on_the_results": {"notes": ["Within 1.5 eV of the Fermi level the density of states, per eV and atom and averaged over about 0.1 eV, is highest (0.45) at −0.85 eV. Within 1.5 eV of the Fermi level it is lowest (0.29) at +0.45 eV."]}, "run_times": {"this_property": ["Our DFT code, r²SCAN single point with density of states, 2 runs (12 atoms, 300 k-points, 1,620-point k-mesh for the density of states): 21 to 33 s each on 16 vCPUs (Intel Xeon).", "Of these, the runs added for the analysis of the shells (methods run: r²SCAN) used 5.6 vCPU-minutes.", "Of these, the runs added for the analysis of the Fermi level (methods run: r²SCAN) used 8.8 vCPU-minutes.", "A calculation may also rest on runs that weren't added for it."]}}